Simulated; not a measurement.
{"formula": "CaY2ZrO6", "space_group": "R3", "property": "point defect", "of": {"defect": "La on Ca's site"}, "method": {"name": "r²SCAN supercell at one k-point, searched from several starting structures in PBEsol, corrected for its size, and set against HSE06's band edges", "program": "VASP 6.6.1, with our DFT code for the band edges and the permittivity, and pydefect 0.10.1 for the correction"}, "notes": ["Charges from +1 to −3 were calculated, in a supercell of 60 atoms whose images lie 10.0 Å apart. There, at one mean-value k-point, away from Γ, VASP relaxed 21 defect structures with PBEsol, and then, with r²SCAN, the best at each charge that the defect held. A relaxation stops, often at its first step in the second functional, once it is predicted to gain under 4 meV more in the first or 8 meV in the second, and that gain is counted. One that runs out of steps may have up to 50 meV left. The size correction (after Kumagai and Oba) uses a static permittivity of 14.8 to 15.3 by axis.", "The remaining notes are on the crystal's structure and ground state.", "The gap in r²SCAN is typically 20 to 30% too narrow, by our tests."], "caution": "Some of these results are doubtful; see the notes after them.", "values": {"host_band_gap_eV": 6.23, "stable_charges": null, "transition_levels": [{"charges": "+1/0", "above_valence_band_eV": 5.37, "below_conduction_band_eV": 0.86, "kind": "electron localised at the defect"}, {"charges": "0/-1", "above_valence_band_eV": null, "below_conduction_band_eV": null}, {"charges": "-1/-2", "above_valence_band_eV": null, "below_conduction_band_eV": null}, {"charges": "-2/-3", "above_valence_band_eV": 6.02, "below_conduction_band_eV": 0.21}], "formation_energy_with_fermi_level_at_valence_band_top_eV": {"+1": -4.12, "0": 1.25, "-1": null, "-2": 13.28, "-3": 19.3}, "formation_energy_with_fermi_level_in_mid_gap_eV": -1.01, "growth_for_these_energies": {"favours_the_defect": "most", "chemical_potentials_from_elements_at_0_K_eV": {"La": -0.91, "Ca": -0.81}, "in_equilibrium_with": ["the phases into which the crystal would decompose, in its place", "solid CaZrO₃ from the Materials Project", "solid Zr₂O from OQMD", "solid Ca₂ZrO₄ (structure by analogy)", "solid La₂Zr₂O₇ from the Materials Project"]}, "unpaired_electrons": {"+1": 0, "0": 1, "-2": 1, "-3": 2}, "capture_of_a_carrier": {"charge_before": 0, "captures": "hole", "zero_phonon_line_eV": 5.37, "relaxation_energy_eV": 0.95, "mean_phonon_energy_meV": 68, "huang_rhys_factor": 13.9, "classical_barrier_to_nonradiative_capture_eV": 5.18, "emission_peak_if_radiative_eV": 4.43, "emission_width_at_300_K_eV": 0.64}}, "structure": {"cell": {"a": 5.707, "c": 14.949}, "sites": [["Ca", "3a", 0, 0, 0], ["Y", "3a", 0, 0, 0.2188], ["Y", "3a", 0, 0, 0.7207], ["Zr", "3a", 0, 0, 0.5086], ["O", "9b", 0.01, 0.3697, 0.7807], ["O", "9b", 0.0586, 0.6748, 0.2741]], "relaxed_in": "r²SCAN", "starting_structure": "a calculated one from the Alexandria database"}, "ground_state": {"method": "r²SCAN", "program": "our DFT code", "energy_above_hull_meV_per_atom": 43, "magnetic_order": "none"}, "notes_on_the_results": {"notes": ["Aligned by the mean electrostatic potential, HSE06's valence-band top lies 0.75 eV below r²SCAN's, and its conduction-band bottom 0.30 eV above r²SCAN's, whose gap is 5.17 eV with the supercell's settings. Unless it is said below, a deep level stays put while those edges move, so its depth changes by that edge's shift.", "At the level (+1/0) the electron is localised on a single Zr (one with 6 O neighbours). Its energy is taken from the orbital that it fills, in the distorted cell with that orbital empty, since r²SCAN would spread it out, and moves with the conduction-band bottom from r²SCAN to HSE06. The level (−1/−2) isn't given: a further hole may well be held like the one before it, but this method can't show how deeply.", "At a charge of +1, it has 6 O at 2.31 to 2.52 Å, where Ca had 6 O at 2.29 to 2.46 Å. At a charge of −2, with one unpaired electron and 56% of the atoms' spin on one La and one Y, it has 6 O at 2.37 to 2.62 Å, where Ca had 6 O at 2.29 to 2.46 Å, and lies 0.3 Å off the site. At a charge of −3, with two unpaired electrons and 65% of the atoms' spin on one La, two Y and one Zr, it has 6 O at 2.37 to 2.64 Å, where Ca had 6 O at 2.29 to 2.46 Å, and lies 0.3 Å off the site, and one O atom has moved 0.7 Å away from the defect's site. At a charge of 0 the defect has the localised electron. 65% of its orbital is on one Zr. The Zr's 6 bonds to O, of 2.06 to 2.18 Å, lengthen by between 0.00 and 0.13 Å.", "These energies put the crystal 43 meV per atom above its competing phases of other formulas, so it is taken as level with them, which narrows the chemical potentials' range or fixes them.", "At a charge of 0 the defect can capture a hole from the valence-band top, which frees 5.37 eV. The atoms then move, by 1.6 amu^½ Å in mass-weighted distance, and give 0.95 eV to phonons, so the emission peaks at 4.43 eV. Of that relaxation, 0.36 eV is the correction for the cell's size, mostly for the ions' polarisation beyond it. The motion and its forces are only those within the cell. By the forces that set off that motion, the phonons' mean energy is 68 meV, and so the Huang–Rhys factor is 14. That makes the band 0.60 eV wide at half its height in the cold, and 0.64 eV at 300 K. The two states' parabolas cross 5.2 eV up, which is the classical barrier to capture without light. Any error in HSE06's gap passes into these energies. Stiff modes rule the phonons' mean energy, so the Huang–Rhys factor is a lower bound. The hole is taken from its band's edge, though by this method it first traps itself in this crystal, by 0.76 eV, which would lower the zero-phonon line by as much. In our tests in GaN, this method's emission peaks were 0.15 to 0.9 eV too low.", "Where La has a partly filled d or f shell, its levels are less sure, since r²SCAN misplaces such a shell. That near the conduction-band bottom, and at so high a charge, (−2/−3) may not lie in the gap at all, given the error of the correction for the cell's size. At a charge of −1 the extra electrons spread widely from each of the search's usual starting structures that settled in PBEsol, whose conduction band lies too low. A DX centre isn't ruled out.", "These further numbers aren't settled. A state at a charge of −1 isn't counted, since this method can't put a further, loosely held electron on the same footing as the trapped first one. If it is counted, then by r²SCAN's own states, at +1, 0, −1, −2 and −3, without the trapped one, the metastable (−1/−2) lies 1.11 eV below the conduction-band bottom, and (+1/−2) lies 0.43 eV below the conduction-band bottom. A carrier in a wide orbital is counted from its band edge there, and moves with it from r²SCAN to HSE06. The energy of so spread an electron depends on the cell. At its one k-point, the perfect crystal's lowest empty level lies 0.12 eV above the conduction-band bottom.", "There is only a bound on the energy at a charge of −1, so the levels on either side aren't settled. By this method an electron also traps itself in the perfect crystal, by 0.60 eV, so no more than the rest of its depth binds it to the defect.", "These numbers aren't settled, and are only for information. The charges that came out stable are +1, 0, −2 and −3. With the Fermi level at the valence-band top, the formation energy came out at 13.03 eV or less at a charge of −1. A bound isn't a run's energy, but that of the next charge with a weakly bound carrier added. Counted from the valence-band top, the runs put the level (0/−2) at 6.01 eV.", "O₂ is taken as no richer than at 1000 K and 1 bar, and all else is at 0 K. With the Fermi level less than 4.12 eV above the valence-band top its energy is below zero, so it would form until it had pushed the Fermi level back.", "The level (−2/−3) lies inside r²SCAN's own conduction band, and would leave the gap if it moved with that edge to HSE06's. By this method, the last electron at a charge of −3 is bound hardly more deeply, if at all, than one that traps itself in the perfect crystal, which gains 0.60 eV with its self-interaction avoided. So it may belong or pass to the host, and that charge may not be stable. Each charge's spin was chosen at a k-point that splits degenerate levels, and in PBEsol unless another came close there, so a higher one may be the true one. This La has its usual valence at a charge of +1, so at −2 and −3 the last electrons may be trapped on the host's atoms beside it. Only the nearest neighbours are listed, so longer bonds may be left out. HSE06 often makes so wide a gap too narrow, by a few tenths of an eV or, in the widest, by over 2 eV, so levels may lie further from one edge or both than is given, and one just inside the true gap may be missed. The edges' error also passes into the formation energies of charged states, and of those with a shallow or localised carrier."], "on_the_method": {"known_error": "Twenty donors' levels were 0.15 eV from measured ones on average, but the seven deeper than 0.1 eV were 0.4 off and the worst 1.4; formation energies were 0.5 eV off for Schottky and Frenkel pairs, nearly all in halides, and a like calculation of neutral oxygen vacancies was 0.8 eV off."}}, "run_times": {"this_property": ["Our DFT code, r²SCAN single point (10 atoms, 4×4×4 k-mesh): 6 s on 4 vCPUs (AMD EPYC).", "Our DFT code, HSE06 single point with band energies (10 atoms, 50 k-points, bands at 6 k-points): 74 s on 16 vCPUs (AMD EPYC).", "Our DFT code, r²SCAN single point with band energies (10 atoms, 5×5×5 k-mesh, bands at 4 k-points): 5 s on 4 vCPUs (AMD EPYC).", "Our DFT code, r²SCAN DFPT Γ-point phonons, permittivity and Born charges with their ground state (10 atoms, 4×4×4 k-mesh, further k-points of its own for the field's response): 19 s on 16 vCPUs (AMD EPYC).", "pydefect, finite-size charge corrections, 32 runs: 2 to 4 s each on 4 vCPUs (AMD EPYC), summing to 78 s.", "Its runs, timed or not, include those on the perfect crystal, and any on an element, but not those behind its hull of competing phases."]}}